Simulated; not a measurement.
{"formula": "Nd4Mg3Co2", "space_group": "P2/m", "property": "magnetic ground state among collinear orders", "method": {"name": "r²SCAN", "program": "our DFT code", "known_error": "On metals of V to Ni other than oxides and halides in our tests, it told rightly whether a magnet has a net moment or is an antiferromagnet in 82 of 96, made strong magnets' net moments 14% too large on average, and gave moments to 13 of 22 that have no magnetic order. Its competing phases and elements may have used one too. Put on one zero, their energies agreed within 0.13 meV per atom in nine of ten, but about one magnetic run in fifty ended in another state."}, "notes": ["The moments are spins alone, and a site's is that within a sphere whose radius is about 0.4 of its atom's shortest bond.", "A label such as Nd1 counts that element's sites, in the structure's order.", "Nd is calculated as trivalent, with its 4f electrons held in the core, so their moment and levels are left out. Its PAW file is pslibrary's, regenerated with an added f projector that was set by agreement with VASP.", "r²SCAN puts the magnetic metals Cr, Fe and Co too low in energy beside many of their compounds, so one that has been made can seem unstable, most of all where that element is among its competing phases.", "r²SCAN can give a metal moments that are too large, or that the real one lacks, and can choose the wrong order."], "caution": "Some of these results are doubtful; see the notes after them.", "structure": {"cell": {"a": 7.776, "b": 3.749, "c": 8.506, "beta": 109.25}, "sites": [["Nd", "2m", 0.0916, 0, 0.7203], ["Nd", "2m", 0.3928, 0, 0.1835], ["Mg", "1b", 0, 0.5, 0], ["Mg", "2n", 0.2981, 0.5, 0.5032], ["Co", "2n", 0.3537, 0.5, 0.9007]], "relaxed_in": "r²SCAN", "starting_structure": "a calculated one from the Materials Project"}, "values": {"magnetic_order_without_4f_moments": "antiferromagnetic", "kind_of_order_is_decided_in_this_method": false, "net_moment_without_4f_moments_μB_per_formula_unit": 0.0, "site_moments_without_4f_moments_μB": {"Nd1": [0.12, -0.12], "Nd2": [0.13, -0.13], "Mg1": [0.04, -0.04], "Co": [1.35, -1.35]}, "list_of_orders": [{"order": "parallel spins", "energy_meV_per_magnetic_atom": 0}, {"order": "the ground state's order (spins opposed in none of the Co–Co pairs at 2.34 Å, none at 3.75 Å, none at 6.26 Å and all at 7.21 Å)", "energy_meV_per_magnetic_atom": 0.3}, {"order": "spins opposed in none of the Co–Co pairs at 2.34 Å, none at 3.75 Å, all at 6.26 Å and all at 7.21 Å", "energy_meV_per_magnetic_atom": 2.1}, {"order": "spins opposed in none of the Co–Co pairs at 2.34 Å, none at 3.75 Å, all at 6.26 Å and none at 7.21 Å", "energy_meV_per_magnetic_atom": 3.3}, {"order": "spins opposed in all of the Co–Co pairs at 2.34 Å, none at 3.75 Å, none at 6.26 Å and none at 7.21 Å", "energy_meV_per_magnetic_atom": 89}]}, "ground_state": {"method": "r²SCAN", "program": "our DFT code", "energy_above_hull_meV_per_atom": 35}, "notes_on_the_results": {"notes": ["By their coarse meshes of k-points, the list's energies can be several meV off.", "The magnetic order is undecided, since the lowest states are too close to rank with confidence. One of them has a net moment of 1.2 μB per formula unit, and the values are for another. Spins are parallel out to 6.26 Å, and opposed in all of the Co–Co pairs at 7.21 Å and in none at 7.30 Å. The spins form (001) layers 1.6 to 6.4 Å apart, two up and two down.", "This is the lowest state found from 18 collinear starts. The list's distances and energies, per Co, are from rougher runs with fewer k-points, on the structure relaxed from parallel spins. With the full k-points, and relaxed only where that promised a gain, this state lies 0.6 meV per Co below parallel spins. Relaxing this order promised next to no gain, so its structure is the one to which the parallel start relaxed. The list leaves out further states, from +38 up."]}}